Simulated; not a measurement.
{"property": "capture of carriers at a defect's level", "host": "monoclinic HfO₂", "formula": "HfO2", "space_group": "P2_1/c", "defect": "Lu on a site of Hf next to N on a site of O", "symbol": "Lu_Hf–N_O", "level": "(+1/0)", "lies_on": "site 2 of O's 2 kinds (3 Hf at a mean 2.08 Å in the crystal)", "series": ["Capture at the levels of Lu_Hf–N_O in monoclinic HfO₂", "Capture at the (+1/0) level of Lu_Hf in monoclinic HfO₂, alone and with a neighbouring defect", "Capture at the (+1/0) level of N_O in monoclinic HfO₂, alone and with a neighbouring defect"], "method": "Every value is calculated by DFT, and not measured, in our plane-wave PAW DFT code. Each is under its method's name: the screened hybrid HSE06; DD-r²SCAN, which is r²SCAN with a share of 1/ε∞ = 0.22 of unscreened exact exchange; the middle-range hybrid HISS; or plain r²SCAN, whose gap is too narrow. The cell has 144 sites, on r²SCAN's lattice, with one mean-value k-point and smooth cutoffs centred on 510 eV (HSE06 and HISS) and 540 eV (DD-r²SCAN and r²SCAN). Each charge's start came from a search of many sites, shapes and spins in r²SCAN and HSE06, on an earlier build. HSE06 relaxed those starts. To find two states that a downhill path joins, one charge's structure is then given the other charge and relaxed. Each method relaxed both states at those spins, and followed each along the line through the minima, with closed shells kept unpolarised. Lower electronic states were searched for at both minima's structures, and not at the other points. The points take a looser SCF tolerance than the default, which moved a test's energy by under 0.2 meV. Where the carrier leaves its orbital on the defect, the difference of the two curves is extended as a straight line. Levels have Kumagai and Oba's correction (Phys. Rev. B 89, 195205), and count from that method's own band edges. The ions beyond the cell are added, as a second vibration that a point charge displaces, to the relaxation energies, Huang–Rhys factors, light, barriers and cross-sections. Cross-sections follow Alkauskas, Yan and Van de Walle (Phys. Rev. B 90, 075202), on each method's anharmonic curves. All take HSE06's electron–phonon coupling with the bands within 26 meV of the edge, uncorrected for the cell's charge, and a point charge's Sommerfeld factor at HSE06's harmonic mean mass. That analysis is by our own code. There is no spin–orbit coupling, dispersion term, vibrational entropy or narrowing of the gap by vibrations.", "lab_check": {"result": "This kind missed most of the marks that were set before it was compared with measurements. Only its levels passed. The figures are HSE06's, mostly for Si, Ge and GaN, and no gate oxide or silicon nitride was checked.", "levels": "Passed in HSE06 and DD-r²SCAN, and missed in the other two. 55 of 57 were found, and missed by 0.13 eV on average (10% of the gap), and by up to 0.67. DD-r²SCAN's missed by 0.13, HISS's by 0.18 and r²SCAN's by 0.28. Differences within a host missed by 0.14 eV, which is 90% of their mean size, though those over 0.2 eV had the right sign in 93% of pairs. The only three in oxides (Ga₂O₃ and ZnO) were all about 0.4 eV too shallow (34 to 71% of their depth). HSE06's gaps of GaN and AlN are 8% too narrow, and the other hybrids' 5 to 16% too wide. Oxides' gaps may be further off.", "relaxation_energies": "Missed. 20 were too large by 0.17 eV on average (53% of the measured mean), as an offset and not a factor, and the other hybrids' were larger still. In GaN about 0.07 eV of that comes from how the measured ones are defined. Changes within a host were good to 28%, and those over 0.1 eV had the right sign in 96% of pairs. Ten phonon energies were 37% too low, largely as they leave out the ions beyond the cell.", "light": "Missed. All 16 energies were too low, by 0.45 eV on average (17%; DD-r²SCAN's missed by 12% and HISS's by 11%) and by up to 1.3 in ZnO, though changes over 0.2 eV within a host all had the right sign. Ten widths in GaN were within 11% on average, but their order was unreliable.", "cross_sections": "Missed badly. 30 of 44 got a value. The 16 that release under three times their relaxation energy were off by a median factor of 10, and by up to 10⁵. The other 14 were off by a median factor of about 6,000, and by up to 10¹⁰ or more, nearly all too low, as were all 7 at attractive centres.", "barriers": "Missed. The cross-sections' own had a value for only 11, which missed by 0.02 eV on average, or as much as their size. Of the 16 classical barriers on the curves, 8 were under 0.1 eV, and the rest were 0.12 to 2.3 eV. So a high barrier or a small cross-section here doesn't show that the real capture is slow."}, "known_error": "A random sample, of 69 levels of 25 defects, was repeated in HSE06 in a cell about twice as large, at one k-point. In gaps over 2 eV the levels moved by 0.3% of the gap on average, the relaxation energies by 1.5% of their mean and the barriers by 5% of theirs. In narrower gaps those were 1.3%, 7% and 27%, the last mostly in a few cases. Cross-sections typically moved under twofold, but at worst by over 10⁵ (in Ge). By the later, fuller set of those repeats, about one in nine distances between the minima, and one in seven Huang–Rhys factors, moved by 10% or more. Searching 26 crossings in all coordinates changed their barriers by about 20% of their mean, and lowered 5 by over 0.1 eV. In a small cell, VASP's HSE06 repeated 172 sums of the two relaxation energies to 0.3% of their mean in the wider gaps, and to 0.5% in the narrower. In one more it ended in another electronic state, and was 55% higher. A barrier that rests on an extended curve is rough. Searching 61 defects again, with three times the random moves, found a lower state at 7 of their 183 stable charges (4%).", "definitions": "Q is the mass-weighted distance along the straight line from the higher charge's minimum (x = 0) to the lower's (x = 1). A charge's relaxation energy is its energy at the other's structure above its own minimum. Its phonon energy is from the cell's curvature along Q about that minimum, and its Huang–Rhys factor counts the phonons in its relaxation. A barrier on the curves is the least classical energy at which the two states meet, with the carrier at its band's edge. Tunnelling or a crossing off the line can make a real activation energy far lower, and a repulsive centre's field adds to it. Marcus's is (released − λ)²/4λ, for the mean relaxation energy λ, where the two are within twofold. A capture is inverted if it releases more than the final charge's relaxation energy. Light's energies are vertical ones, between the level and that band's edge. They're given where they lie in the gap and both charges keep the carrier on the defect, and don't show that it glows. A width is at half height, for a Gaussian. It takes one vibration along the line for all those in the cell, and so is narrower than they would give wherever soft and stiff ones both take part. A cross-section is for direct capture by many phonons alone, into one final structure, and is the coefficient over √(3kT/m), with the density-of-states mass. It leaves out capture through excited or hydrogen-like states, other vibrations, Auger capture and light, so a real one can be far larger. The carrier is taken to be in its band, though many oxides trap holes by themselves. A host's atom between the sites, with an empty site beside it, has sometimes just swung aside by about 1 Å, with its bonds whole. A small v is a vacancy.", "notes_with_values_in_HSE06_unless_they_name_another_method": ["In this host HSE06 traps a hole with no defect, about 0.11 eV from its band's edge. So a defect binds one only by as much as its level is deeper than that.", "Some of these results are doubtful; see the notes after them."], "band_gap_eV": {"HSE06": 5.72, "DD-r²SCAN": 6.58, "HISS": 6.58, "r²SCAN": 4.59}, "level_above_valence_band_eV": {"HSE06": 2.27, "DD-r²SCAN": 2.75, "HISS": 2.87, "r²SCAN": 1.52}, "distance_between_the_minima_u½Å": {"HSE06": 2.76, "DD-r²SCAN": 2.78, "HISS": 2.81, "r²SCAN": 2.62}, "longest_move_of_an_atom_Å": {"HSE06": 0.12, "DD-r²SCAN": 0.12, "HISS": 0.12, "r²SCAN": 0.12}, "part_of_each_relaxation_energy_from_ions_beyond_the_cell_eV": 0.28, "states": [{"charge": 1, "net_spin_μB": 1, "structure_in_HSE06": "One Lu lies on a 7-fold site of Hf, with 6 O at 2.11 to 2.26 Å and 1 N at 2.41 Å. A 3-fold site of O is empty, 1.02 Å from the O, 2.23 Å from the Lu and 2.32 Å from the N.", "relaxation_energy_eV": {"HSE06": 1.29, "DD-r²SCAN": 1.34, "HISS": 1.4, "r²SCAN": 1.13}, "phonon_energy_meV": {"HSE06": 34, "DD-r²SCAN": 35, "HISS": 35, "r²SCAN": 34}, "Huang_Rhys_factor": {"HSE06": 33.0, "DD-r²SCAN": 34.0, "HISS": 35.0, "r²SCAN": 28.0}}, {"charge": 0, "net_spin_μB": 0, "structure_in_HSE06": "One Lu lies on a 7-fold site of Hf, with 6 O at 2.15 to 2.28 Å and 1 N at 2.27 Å. One N lies 0.60 Å from a 3-fold site of O, with 1 O at 1.49 Å, 2 Hf at 2.12 to 2.14 Å and 1 Lu at 2.27 Å. Those two atoms are 2.27 Å apart. Of the host's other atoms, these have drawn apart: O–Hf from 2.14 to 3.09 Å.", "relaxation_energy_eV": {"HSE06": 1.31, "DD-r²SCAN": 1.35, "HISS": 1.4, "r²SCAN": 1.2}, "phonon_energy_meV": {"HSE06": 34, "DD-r²SCAN": 34, "HISS": 34, "r²SCAN": 33}, "Huang_Rhys_factor": {"HSE06": 34.0, "DD-r²SCAN": 35.0, "HISS": 36.0, "r²SCAN": 31.0}}], "electron_capture": {"reaction": "Lu_Hf–N_O(+1) + e⁻ → Lu_Hf–N_O(0)", "centre": "attractive", "energy_released_eV": {"HSE06": 3.45, "DD-r²SCAN": 3.83, "HISS": 3.71, "r²SCAN": 3.07}, "Marcus's_barrier_eV": {"HSE06": 0.89, "DD-r²SCAN": 1.15, "HISS": 0.95, "r²SCAN": 0.78}, "emitted_light_eV": {"HSE06": 2.15, "DD-r²SCAN": 2.49, "HISS": 2.31, "r²SCAN": 1.87}, "its_width_at_0_K_eV": {"HSE06": 0.56, "DD-r²SCAN": 0.57, "HISS": 0.58, "r²SCAN": 0.55}, "absorbed_light_that_frees_the_carrier_eV": {"HSE06": 4.75, "DD-r²SCAN": 5.17, "HISS": 5.11, "r²SCAN": 4.2}, "doubts_on_the_cross_section": "With the coupling at Lu_Hf–N_O(+1) instead, HSE06 gives under 1e-24 cm². An attractive centre often captures much faster through its hydrogen-like states.", "direct_multiphonon_cross_section_at_300_K_cm²": {"HSE06": 5.5e-23, "DD-r²SCAN": "under 1e-24", "HISS": 1e-23, "r²SCAN": 2.7e-21}, "in_HSE06": {"coupling_eV_per_u½Å": 0.021, "coupling_taken_at": "Lu_Hf–N_O(0)", "Sommerfeld_factor_at_300_K": 10.0, "coefficient_at_300_K_cm³_per_s": 5.1e-16, "cross_section_cm²": {"150 K": 3.4e-24, "450 K": 1.1e-21}, "its_activation_energy_near_300_K_eV": 0.17}}, "hole_capture": {"reaction": "Lu_Hf–N_O(0) + h⁺ → Lu_Hf–N_O(+1)", "centre": "neutral", "energy_released_eV": {"HSE06": 2.27, "DD-r²SCAN": 2.75, "HISS": 2.87, "r²SCAN": 1.52}, "barrier_rests_on_an_extended_curve_in": "DD-r²SCAN and r²SCAN", "barrier_on_the_curves_eV": {"r²SCAN": 0.04}, "Marcus's_barrier_eV": {"HSE06": 0.18, "DD-r²SCAN": 0.37, "HISS": 0.39, "r²SCAN": 0.03}, "emitted_light_eV": {"HSE06": 0.97, "DD-r²SCAN": 1.41, "HISS": 1.47, "r²SCAN": 0.39}, "its_width_at_0_K_eV": {"HSE06": 0.55, "DD-r²SCAN": 0.56, "HISS": 0.58}, "absorbed_light_that_frees_the_carrier_eV": {"HSE06": 3.57, "DD-r²SCAN": 4.09, "HISS": 4.27, "r²SCAN": 2.72}, "direct_multiphonon_cross_section_at_300_K_cm²": {"HSE06": 5.1e-17, "DD-r²SCAN": 4.5e-19, "HISS": 3.8e-19, "r²SCAN": 3.1e-15}, "its_range_among_the_hybrids_in_decades": 2.1, "in_HSE06": {"coupling_eV_per_u½Å": 0.017, "coupling_taken_at": "Lu_Hf–N_O(+1)", "Sommerfeld_factor_at_300_K": 1.0, "coefficient_at_300_K_cm³_per_s": 3.4e-10, "cross_section_cm²": {"150 K": 2.2e-17, "450 K": 1.2e-16}, "its_activation_energy_near_300_K_eV": 0.05}}, "agreement_between_methods": {"the_level_lies": {"in the gap's lower half": "HSE06, DD-r²SCAN, HISS and r²SCAN"}, "the_lower_barrier_on_the_curves_is": {"the hole's": "HSE06, DD-r²SCAN, HISS and r²SCAN"}, "the_electron's_capture_is": {"inverted": "HSE06, DD-r²SCAN, HISS and r²SCAN"}, "the_hole's_capture_is": {"inverted": "HSE06, DD-r²SCAN, HISS and r²SCAN"}, "range_of_λ_among_the_hybrids_as_percent_of_its_mean": 8}, "atoms_in_HSE06": {"orbital_that_takes_the_carrier": "By Löwdin's projections at x = 0.5 and one k-point, which can make like atoms differ, it has 56% on N1 (mostly p), 12% on O1 (mostly p) and 8% on Lu1 (mostly d), and 1% on the half of the atoms that is furthest from the defect.", "bonds_and_near_distances_that_change_most_Å_from_+1_to_0": ["Lu1–N1 2.413 → 2.272", "O1–N1 1.364 → 1.493", "Hf3–N1 2.249 → 2.137", "Hf2–O9 2.162 → 2.271", "Hf2–N1 2.224 → 2.117", "O1–Lu1 2.244 → 2.153"], "columns": "atom | place at x = 0, in Å from the defect's middle | move to x = 1, in Å | moments at x = 0 and 1, in μB | Bader charges likewise", "nearest_atoms": ["O1 | -0.34 0.60 -0.03 | -0.01 -0.03 0.12 | 0.18 0.00 | -0.88 -0.98", "Lu1 | 0.94 -1.21 0.33 | -0.02 0.05 -0.03 | 0.06 0.00 | 2.21 2.19", "N1 | -0.27 0.11 -1.29 | 0.06 -0.09 0.01 | 0.58 0.00 | -0.57 -1.00", "O2 | 1.58 -2.59 1.79 | -0.01 0.00 -0.01 | 0.00 0.00 | -1.41 -1.41", "O3 | -0.96 -2.11 -0.03 | 0.00 -0.05 0.04 | 0.02 0.00 | -1.37 -1.37", "O4 | 1.98 -2.62 -0.94 | 0.01 0.00 -0.01 | 0.00 0.00 | -1.41 -1.41", "Hf1 | -2.17 1.61 0.63 | 0.05 -0.02 -0.03 | 0.01 0.00 | 2.76 2.77", "Hf2 | 1.35 1.21 -2.34 | -0.09 -0.04 0.06 | 0.01 0.00 | 2.75 2.73", "O5 | 1.84 0.07 1.94 | 0.03 0.00 0.01 | 0.00 0.00 | -1.42 -1.42", "Hf3 | -1.75 -1.49 -1.87 | 0.09 0.04 0.04 | 0.02 0.00 | 2.73 2.72", "O6 | 2.41 0.11 -0.78 | 0.08 0.02 0.03 | 0.01 0.00 | -1.41 -1.42", "Hf4 | 0.48 1.22 3.02 | 0.00 -0.01 -0.02 | 0.00 0.00 | 2.74 2.74", "O7 | -1.26 2.13 2.47 | 0.01 0.01 0.00 | 0.00 0.00 | -1.37 -1.38", "O8 | -0.40 2.29 -2.64 | 0.01 0.08 -0.05 | 0.04 0.00 | -1.34 -1.35", "O9 | 2.37 2.70 -3.54 | 0.00 0.01 0.00 | 0.00 0.00 | -1.41 -1.41"]}, "curves_in_HSE06": {"columns": "x | Q in u½Å | the cell's energy in eV above its own minimum, of Lu_Hf–N_O(+1) | of Lu_Hf–N_O(0). Brackets mark a point that the curve leaves out, as one charge's electrons are changing their state there or before it, and a dash one that wasn't obtained.", "points": ["-1.50 | -4.13 | 2.610 | 6.216", "-1.11 | -3.07 | 1.409 | 4.498", "-0.74 | -2.04 | 0.608 | 3.068", "-0.37 | -1.01 | 0.146 | 1.900", "0.00 | 0.00 | 0.000 | 1.022", "0.25 | 0.69 | 0.066 | 0.576", "0.50 | 1.38 | 0.260 | 0.256", "0.75 | 2.07 | 0.576 | 0.064", "1.00 | 2.76 | 1.008 | 0.000", "1.37 | 3.79 | 1.833 | 0.141", "1.76 | 4.87 | (2.840) | 0.602", "2.16 | 5.97 | – | 1.401", "2.58 | 7.13 | – | 2.600"]}, "host_crystal": {"primitive_cell_Å": ["5.1136 0.0000 -0.0068", "0.0000 5.1816 0.0000", "-0.8647 0.0000 5.2237"], "supercell_matrix": [[-1, 2, -1], [1, 2, 1], [2, -1, -1]], "nearest_image_Å": 12.4, "means_over_directions_in_r²SCAN": {"optical_permittivity": 4.55, "static_permittivity": 17.6, "mean_longitudinal_optical_phonon_meV": 83}, "masses_of_one_band_and_valley_in_HSE06": {"electron": {"density_of_states": 1.6, "harmonic_mean": 1.3}, "hole": {"density_of_states": 3.1, "harmonic_mean": 2.7}}}, "notes_on_the_results": {"notes_with_values_in_HSE06_unless_they_name_another_method": ["This Lu_Hf–N_O(0) lies 0.05 eV above the lowest that was found at that charge, which lies on site 1 of O's 2 kinds (4 Hf at a mean 2.20 Å in the crystal). The level between the two charges' lowest states, which needs a change of site, is at 2.22 eV from the valence band's edge.", "Lu_Hf–N_O(0) is never the lowest charge (a negative U), by at least 0.15 eV: +1 and -2 are equal at 2.07 eV from the valence band's edge, though their lowest states and its own aren't all on one kind of site.", "In the search for starts Lu_Hf–N_O(0) had another spin within 0.1 eV, so its spin is undecided."]}, "run_times": ["HSE06 relaxation and search for lower electronic states in our DFT code, 3 runs (144 atoms): 31 to 45 s each on one H100.", "HSE06 in our DFT code: both charges' relaxations, the points of both curves, and the searches for lower electronic states (144 atoms): 295 s on one H100.", "HSE06 relaxation of the perfect supercell, and band edges in the primitive cell, in our DFT code (144 atoms): 19 s on one H200.", "HSE06 electron–phonon couplings with the band edges in our DFT code (144 atoms): 177 s on one H100.", "DD-r²SCAN in our DFT code: both charges' relaxations, the points of both curves, and the searches for lower electronic states (144 atoms): 321 s on one H100.", "DD-r²SCAN relaxation of the perfect supercell, and band edges in the primitive cell, in our DFT code (144 atoms): 17 s on one H200.", "HISS in our DFT code: both charges' relaxations, the points of both curves, and the searches for lower electronic states (144 atoms): 358 s on one H100.", "HISS relaxation of the perfect supercell, and band edges in the primitive cell, in our DFT code (144 atoms): 49 s on one H200.", "r²SCAN in our DFT code: both charges' relaxations, the points of both curves, and the searches for lower electronic states (144 atoms): 1,389 s on 32 vCPUs (AMD EPYC 9755).", "r²SCAN relaxation of the perfect supercell, and band edges in the primitive cell, in our DFT code (144 atoms): 20 s on 32 vCPUs (AMD EPYC)."]}